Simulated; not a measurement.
{"formula": "ErSF", "space_group": "P4/nmm", "property": "surface energy and band edges", "of": {"face": "(1 0 0)", "termination": "ErSF, with ErSF at 1.86 Å beneath it as cut"}, "method": {"name": "r²SCAN on a slab, with HSE06 for the band edges that are marked so", "program": "our DFT code", "known_error": "In our tests on ten faces, ionisation energies were on average 0.4 eV off in HSE06 and 0.8 in r²SCAN, and up to 1.1 and 1.7 too low (MgO), and seven faces' affinities 0.3 and 0.4 eV off on average, and up to 0.9 and 1.2; the surface energy is untested."}, "notes": ["The cut breaks 15.9 Er–S (2.77 Å) and 8.0 Er–F (2.41 Å) bonds per nm², for the two new faces together.", "The band edges leave out the 4f levels of Er, which may really lie in the gap and set the ionisation energy or the affinity.", "The slab is bare and stoichiometric. A learned potential (PET-OMat) chose its cut and starting positions, from which r²SCAN relaxed it, with its middle held. A reconstruction may have been missed.", "The remaining notes are on the crystal's structure and ground state.", "Er is calculated as trivalent, with its 4f electrons held in the core, so their moment and levels are left out. Its PAW file is pslibrary's, regenerated with an added f projector that was set by agreement with VASP.", "The gap in r²SCAN is typically 20 to 30% too narrow, by our tests."], "caution": "Some of these results are doubtful; see the notes after them.", "values": {"surface_energy_J_per_m2": 0.94, "ionisation_energy_eV": 5.8, "electron_affinity_eV": 4.05, "ionisation_energy_hse06_eV": 6.15, "electron_affinity_hse06_eV": 3.92, "gap_at_face_eV": 1.75, "tensile_surface_stress_averaged_over_directions_N_per_m": 0.9, "outer_atoms_move_out_from_slab_middle_A": {"Er": -0.07, "S": 0.08, "F": 0.9}}, "structure": {"origin_choice": 2, "cell": {"a": 3.722, "c": 6.759}, "sites": [["Er", "2c", 0.25, 0.25, 0.2258], ["S", "2c", 0.25, 0.25, 0.645], ["F", "2a", 0.75, 0.25, 0]], "relaxed_in": "r²SCAN", "starting_structure": "a measured one from the Crystallography Open Database", "slab": {"atoms": 36, "thickness_A": 22.3, "surface_cell": {"a": 3.72, "b": 6.76, "gamma": 90.0}}}, "ground_state": {"method": "r²SCAN", "program": "our DFT code", "energy_above_hull_meV_per_atom": 0, "magnetic_order_without_4f_moments": "none"}, "notes_on_the_results": {"notes": ["Relaxing moves F atoms by up to 1.7 Å, so the values are of a face that has rearranged, and may no longer end as it was cut.", "The remaining notes are on the crystal's structure and ground state.", "Learned potentials relaxed some other structures of this formula and put them higher, and DFT didn't calculate them, so one may still be lower."]}, "run_times": {"this_property": ["The learned potential PET-OMat, first guess at the structure, which DFT may not use (6 atoms): 8 s on 4 vCPUs (AMD EPYC).", "The learned potential PET-OMat, screening and relaxations of candidate slabs, 3 runs (at most 128 atoms): from 46 s (1 face) to 2.6 min (12 faces) on 16 vCPUs, summing to 4.1 min.", "Our DFT code, r²SCAN relaxation in a fixed cell, 2 runs (25 k-points, cell with vacuum): 14 s (12 atoms, 4 steps) and 14 s (18 atoms, 2 steps) on 4 vCPUs (AMD EPYC).", "Our DFT code, r²SCAN relaxation in a fixed cell, 4 runs (cell with vacuum): from 12 s (24 atoms, 15 k-points, 5 steps) to 53 s (84 atoms, 9 k-points, 5 steps) on 16 vCPUs (AMD EPYC), summing to 2.0 min.", "Our DFT code, r²SCAN single point, 8 runs: from 6 s (6 atoms, 144 k-points) to 24 s (24 atoms, 18 k-points, cell with vacuum) on 4 vCPUs (AMD EPYC), summing to 93 s.", "Our DFT code, r²SCAN single point, 4 runs (cell with vacuum): from 13 s (36 atoms, 18 k-points) to 43 s (84 atoms, 9 k-points) on 16 vCPUs (AMD EPYC), summing to 1.7 min.", "Our DFT code, r²SCAN single point with band energies, 3 runs (cell with vacuum): from 10 s (18 atoms, 36 k-points, bands at 23 k-points) to 82 s (84 atoms, 9 k-points, bands at 20 k-points) on 16 vCPUs (AMD EPYC), summing to 1.9 min.", "Our DFT code, r²SCAN single point with band energies, 2 runs (6 atoms, bands at 1 k-point): 4 s (108 k-points) and 5 s (64 k-points) on 4 vCPUs (AMD EPYC).", "Our DFT code, HSE06 single point, 4 runs: from 14 s (6 atoms, 108 k-points) to 85 min (60 atoms, 4 k-points, cell with vacuum) on 16 vCPUs (AMD EPYC), summing to 89 min.", "Together these used 26 vCPU-hours.", "These runs were for 3 cuts of its faces together."]}}